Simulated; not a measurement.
{"formula": "YScRu", "space_group": "I4mm", "property": "relaxed structure and formation energy", "method": {"name": "r²SCAN", "program": "dft", "known_error": "On alloys and other crystals with few anions or none in our tests, it missed measured formation enthalpies by 0.05 eV per atom and volumes by 1.5% on average. Its competing phases and elements may have used any of our builds. Put on one zero, their energies agreed within 0.13 meV per atom in nine of ten, but about one magnetic run in fifty ended in another state."}, "notes": ["A learned potential took the relaxation's first steps, and DFT finished it. No distortion of lower symmetry was looked for, except any that an order of spins or orbitals brings, so the crystal may be unstable against one.", "The hull is built from a list of measured and predicted phases of these elements, in the same method. Most of those were relaxed by a learned potential and then loosely by DFT, which in a few left the potential's cell as it was.", "In our tests the cohesive energies of 22 transition metals missed by 0.4 eV per atom on average, and a compound carries its elements' errors in proportion.", "The states at the Fermi level are averaged over about 0.1 eV.", "The formation energy is relative to hcp Y (ferromagnetic in r²SCAN, unlike the real metal; the moments lower that metal by about 40 meV per Y atom), hcp Sc (ferromagnetic in r²SCAN, unlike the real metal; the moments lower that metal by about 40 meV per Sc atom) and hcp Ru."], "caution": "Some of these results are doubtful; see the notes after them.", "structure": {"cell": {"a": 3.312, "c": 12.3}, "sites": [["Y", "2a", 0, 0, 0], ["Sc", "2a", 0, 0, 0.2573], ["Ru", "2a", 0, 0, 0.6419]], "relaxed_in": "r²SCAN", "before_relaxation": {"source": "a calculated one from the Alexandria database", "space_group": "I4mm", "cell": {"a": 3.325, "c": 12.223}, "sites": [["Y", "2a", 0, 0, 0], ["Sc", "2a", 0, 0, 0.2602], ["Ru", "2a", 0, 0, 0.6439]]}}, "values": {"formation_energy_eV_per_atom": -0.392, "energy_above_hull_meV_per_atom": 51, "cohesive_energy_eV_per_atom": 5.21, "band_gap_eV": 0.0, "states_at_fermi_level_per_eV_per_atom": 0.38, "unenhanced_sommerfeld_coefficient_mJ_per_K2_per_mol_of_atoms": 0.89, "density_g_per_cm3": 5.78, "volume_Å3_per_atom": 22.48, "magnetic_order": "none", "dimensions_of_bonding": 3, "is_polar": true, "nearest_neighbours_Å": {"Sc–Ru": 2.74, "Y–Ru": 2.92}, "neighbours": {"Y": "4 Ru at 2.92 Å, 5 Sc (1 at 3.16 and 4 at 3.79 Å) and 4 Y at 3.31 Å", "Sc": "4 Ru at 2.74 Å, 5 Y (1 at 3.16 and 4 at 3.79 Å) and 4 Sc at 3.31 Å", "Ru": "4 Sc at 2.74 Å and 4 Y at 2.92 Å"}, "shortest_distances_of_other_pairs_Å": {"Ru–Ru": 3.31}, "lowest_mixture_of_other_formulas": [{"formula": "Sc3Ru2", "space_group": "I4/mmm", "share_of_atoms": 0.556, "formation_energy_eV_per_atom": -0.564, "structure_is_by_analogy": true}, {"formula": "Y3Ru", "space_group": "Pnma", "share_of_atoms": 0.444, "formation_energy_eV_per_atom": -0.293, "structure_is_from": "the Materials Project"}], "energy_above_that_mixture_meV_per_atom": 51}, "notes_on_the_results": {"notes": ["Another structure of this formula, one from Alexandria in space group P-62m, lies 8 meV per atom below the crystal. That structure has a formation energy of −0.400 eV per atom and 21.5 Å³ per atom, and is listed with 9 atoms in its primitive cell. On its own mesh of k-points, that structure's gap is zero in r²SCAN.", "No lower state came from starting with parallel spins. The first, coarse run had moments, which died in the relaxation."]}, "run_times": {"relaxation_and_ground_state": ["The learned potential PET-MAD, first guess at the structure, which DFT may not use (3 atoms): 11 s on 4 vCPUs (Intel Xeon).", "r²SCAN single point, 4 runs (3 atoms): from 9 s (147 k-points, spin-polarised) to 24 s (512 k-points, spin-polarised, light settings) on 4 vCPUs (Intel Xeon), summing to 67 s.", "r²SCAN relaxation, 2 runs (3 atoms, 576 k-points, spin-polarised, 5 steps): 32 to 39 s each on 4 vCPUs (Intel Xeon).", "r²SCAN relaxation (3 atoms, 3,087 k-points, 5 steps): 9 s on 16 vCPUs (AMD EPYC).", "r²SCAN single point with band energies (3 atoms, 800 k-points, bands at 283 k-points): 19 s on 4 vCPUs (Intel Xeon).", "Together these used 14 vCPU-minutes."]}}